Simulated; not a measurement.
{"formula": "Sr2YAgSe4", "space_group": "P2/m", "property": "lattice thermal conductivity", "of": {"temperature_K": 600}, "method": {"name": "the phonons' Boltzmann equation with three-phonon, four-phonon and isotope scattering, and wave-like tunnelling between branches, on forces from r²SCAN+rVV10", "program": "The DFT code, phono3py 4.13 and FourPhonon 1.3, with our own scripts for the force constants", "known_error": "In our tests near 300 K, some in PBEsol, crystals that were too anharmonic for this method or had imaginary modes came out at 0.3 to 4 times the measured value."}, "notes": ["The crystal is taken as perfectly ordered, and any mixing of its elements on one kind of site, as in a solid solution, would usually lower the conductivity, and greatly if their masses differ widely.", "An element's sites are numbered in the order in which the structure lists them.", "Wavevectors q are in the reciprocal axes of the conventional cell.", "The remaining notes are on the crystal's structure and ground state.", "r²SCAN+rVV10 puts Cu's and Ag's filled d levels too high, so such a compound's gap is typically 0.6 to 1.1 eV too narrow, and can close."], "caution": "Some of these results are doubtful; see the notes after them.", "values": {"conductivity_W_per_m_K": null}, "structure": {"cell": {"a": 7.297, "b": 4.254, "c": 7.368, "beta": 109.83}, "sites": [["Ag", "1a", 0, 0, 0], ["Sr", "1e", 0.5, 0.5, 0], ["Sr", "1g", 0.5, 0, 0.5], ["Y", "1f", 0, 0.5, 0.5], ["Se", "2m", 0.2319, 0, 0.7361], ["Se", "2n", 0.2276, 0.5, 0.249]], "relaxed_in": "r²SCAN+rVV10", "starting_structure": "a calculated one from the Alexandria database"}, "ground_state": {"method": "r²SCAN+rVV10", "program": "dft", "energy_above_hull_meV_per_atom": 77, "magnetic_order": "none"}, "notes_on_the_results": {"notes": ["The conductivity isn't settled, since at 600 K the calculated widths of its phonons are on average 40.9% of their frequencies, counting none as over 100%, and we trust this perturbation theory only up to 8%. Without four-phonon scattering, whose calculated rates are unsure once they are so high, the mean width would be 20.7%. The fitted force constants give no imaginary phonon.", "The solution itself came to 0.35 W/(m K), as a mean over directions. That and the figures below may be far off, and count as no values. In our tests, crystals that were too anharmonic mostly came out at 0.4 to 0.9 times their measured conductivities, but CuI at 4 times. The force constants were fitted to the forces in 178 randomly displaced supercells, with Born charges found by perturbation theory with r²SCAN.", "By direction, the solution came to 0.35 W/(m K) along a, 0.39 along b and 0.31 along c.", "The heat capacity is 1.53 MJ/(m³ K). In displacements as large as classical thermal motion's, the cubic forces are 29% of the harmonic ones. The strongest bonds set that figure, which says little of a loosely held atom. Over all the modes, most of which carry little heat, the phonons' widths are on average 40.9% of their frequencies, and would be 20.7% without four-phonon scattering. Four-phonon collisions make 42% of the scattering of those that carry the heat.", "Half of the heat is carried by phonons below 128 cm⁻¹, and nine tenths below 195, in a spectrum that reaches 223. Half is carried by free paths of over 0.45 nm, in modes that hold 9.8% of the heat capacity. Half is carried by phonons that are faster than 1.4 km/s, and half by those that live longer than 0.38 ps. These medians follow whichever modes still carry the heat, so more scattering can raise them.", "By frequency, in steps of 25 cm⁻¹ from zero, the shares of the heat are 4, 3, 11, 16, 15, 12, 13, 20 and 6%. By branch, counted from the lowest at each wavevector, the first 6 carry 1, 3, 1, 5, 3 and 5%, and the other 18 together 83%.", "These are the 8 modes with the largest shares of the heat on this mesh of 1,377 wavevectors, each with its number of equivalent wavevectors, its frequency, speed and lifetime, and their joint share: branch 2 at q = (1/9, 0, −1/9), ×2, 12 cm⁻¹, 1.9 km/s, 4.3 ps, 0.8%; branch 2 at q = (0, 0, 1/9), ×2, 13 cm⁻¹, 2.3 km/s, 1.3 ps, 0.3%; branch 2 at q = (0, 1/17, 1/9), ×4, 16 cm⁻¹, 2.3 km/s, 0.69 ps, 0.3%; branch 2 at q = (1/9, 0, 0), ×2, 14 cm⁻¹, 2.4 km/s, 1.0 ps, 0.3%; branch 4 at q = (1/3, 8/17, −4/9), ×4, 58 cm⁻¹, 2.3 km/s, 0.76 ps, 0.2%; branch 10 at q = (2/9, 1/17, 2/9), ×4, 93 cm⁻¹, 3.1 km/s, 0.42 ps, 0.2%; branch 7 at q = (2/9, 3/17, −2/9), ×4, 77 cm⁻¹, 3.6 km/s, 0.28 ps, 0.2%; branch 4 at q = (4/9, 8/17, −1/3), ×4, 58 cm⁻¹, 2.3 km/s, 0.69 ps, 0.2%. The modes nearest Γ also stand for the longer waves that the mesh misses, so their shares, and those of the lowest frequencies, depend on the mesh. The four-phonon rates are sampled at random, so the lifetime and share of a mode that is scattered mostly that way can be far off.", "It would be 41% higher without four-phonon scattering, the same with one isotope of each element, and the same by relaxation times, which treat every collision as resisting the flow. Tunnelling between modes gives 69% of it, or 0.24 W/(m K), which is left out of the shares of the heat above. In grains of 100 nm, whose walls scatter every phonon, it is 0.35 W/(m K), or 100% as much. That includes 0.24 W/(m K) of tunnelling, which was calculated again with the walls' scattering added to the modes' widths. Of the heat in those grains, tunnelling aside, half is carried below 128 cm⁻¹ and nine tenths below 195, and the lowest three branches carry 4%. With tunnelling, the conductivity within such a grain is 0.35 W/(m K) along a, 0.38 along b and 0.31 along c. Tunnelling isn't calculated again for the mean values without four-phonon scattering and with one isotope of each element, but is held at 0.24 W/(m K).", "By the fitted force constants, the lowest optical mode at Γ is 29 cm⁻¹, moving the atoms mostly along b, with 77% of its kinetic energy on Ag and 11% on Se (11% on Se1); and the lowest mode of the waves that double the cell, at q = (1/2, 1/2, 1/2), is 14 cm⁻¹, with 93% of its kinetic energy on Ag. Under 40 cm⁻¹ the fit can be off by tens of cm⁻¹, and can hide a weak instability. A mode can be low because its atoms are heavy, so these shares needn't show which atom is held most loosely.", "At 600 K its phonons are strongly damped. Heat then also shifts their frequencies, which is left out, and can change the value by a third or more.", "A separate calculation of its harmonic spectrum, by frozen waves, found no imaginary mode at its own wavevectors."]}, "run_times": {"this_property": ["Drawing of randomly displaced supercells: 1 s on 4 vCPUs (AMD EPYC).", "r²SCAN+rVV10 single point, 138 runs: from 7 s (32 atoms, 2×2×2 k-mesh) to 37 s (40 atoms, 8 k-points) on 16 vCPUs, summing to 33 min.", "r²SCAN+rVV10 single point, 44 runs (24 atoms): from 19 s (2×2×2 k-mesh) to 31 s (12 k-points) on 4 vCPUs (Intel Xeon), summing to 18 min.", "r²SCAN DFPT permittivity and Born charges with their ground state (8 atoms, 80 k-points, further k-points of its own for the field's response): 58 s on 16 vCPUs (Intel Xeon).", "phono3py and FourPhonon, phonon Boltzmann transport with three-phonon scattering and randomly sampled four-phonon processes, after a fit of force constants to given forces (8 atoms, 1,377 three-phonon q-points): 6.0 min on 16 vCPUs (Intel Xeon).", "Together these used 12 vCPU-hours."]}}